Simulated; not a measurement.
{"material": "W(110) on YVO₄(110) (zircon structure)", "family": "metal films on oxides and halides", "design": {"metal": "W(110)", "substrate": "YVO4(110)"}, "interface": "W(110) on YVO₄(110) (zircon structure)", "metal_structure": "bcc", "model": "A clean film on a clean face, at 0 K. It is strained to a common cell with at least six of its atoms to a layer, and never to a smaller one or a multiple of that, even where the two lattices match, so it usually meets the face at many different sites. The work of adhesion is the work to part them, or twice the metal's surface energy if that is less. The contact angle follows from it by the Young–Dupré equation.", "method": "r²SCAN+rVV10 with PAW at 450 eV, in the DFT code. The learned potential PET-MAD searched for the face's reconstruction and the film's placing, and DFT relaxed the lowest that it found, with the ceramic's lower half held and the film's outer layers rigid. There is no dipole correction. Each material's crystal and surface energy, and an insulator's band edges, were calculated once beforehand, and aren't among this design's timed runs.", "check_against_measurements": {"summary": "The work of adhesion was compared with published wetting, mostly read at second hand (Harding 1970, Ogino 1973, Li 1992, Gladkikh 2015, and others). Nearly all is of liquid drops, whose works were divided by 0.78, the median ratio of the liquids' measured tensions to the calculated surface energies. On 46 pairs, changes were 0.73 J/m² off, against 0.84 for predicting none, but changes of substrate alone were no better than predicting none, and Fe, Co and Ni on silica came out about 1 J/m² too low. So the least change is supported only for a change of metal. A single contact angle, fitted to all pairs, does better, at 0.60. Pairs that reacted in the laboratory were left out, though some are allowed here, such as Ti on MgO. The angle was not scored, and the height and the barrier are unchecked. Three pairs that were found later, on Y₂O₃ and BaTiO₃, were missed by 0.4 to 0.6 J/m², and leave those figures nearly as they are. Only 16 of the listed crystals were compared, so the rest are unchecked, as are films of Sb, Bi and compounds.", "properties": {"work of adhesion": {"bar": "missed, with an error in a change of 0.73 J/m² where at most 0.45 was allowed, and 73% of signs right where 80% were needed", "least_change_taken_as_resolved": "0.8 J/m²"}}, "failed": {"a work of adhesion's change between two substrates": "an error in a change of 0.68 J/m², against a bar of 0.45 and 0.60 for predicting no change"}}, "warnings": ["A barrier below about 1 eV may be no barrier at all, since r²SCAN's Fermi level stops near its own conduction edge, which lies up to 0.8 eV below HSE06's.", "There is no Hubbard U, and no spin unless the metal is a magnet, so electrons that pass to the oxide's cations are poorly described."], "work_of_adhesion_J_per_m2": 1.69, "work_to_part_J_per_m2": 1.69, "work_to_part_before_sides_relax_J_per_m2": 2.89, "work_to_part_by_PET_MAD_J_per_m2": 1.29, "given_back_as_sides_relax_J_per_m2": {"film": 0.26, "ceramic": 0.94}, "contact_angle_degrees": 125, "metal_surface_energy_J_per_m2": 3.91, "ceramic_surface_energy_mean_of_both_faces_J_per_m2": 1.07, "first_layer_above_highest_ceramic_atom_angstrom": 1.39, "first_layer_to_nearest_ceramic_atom": {"W–O": {"least_angstrom": 1.95, "mean_angstrom": 2.38, "film_atoms": 14, "film_atoms_near_the_least": 11, "near_means_within_angstrom": 0.35}, "W–Y": {"least_angstrom": 3.13, "mean_angstrom": 3.63, "film_atoms": 14, "film_atoms_near_the_least": 7, "near_means_within_angstrom": 0.35}, "W–V": {"least_angstrom": 2.77, "mean_angstrom": 3.35, "film_atoms": 14, "film_atoms_near_the_least": 7, "near_means_within_angstrom": 0.35}}, "in_the_top_angstrom_of_a_cell_of_the_bare_face": "2 O and 1 V", "area_angstrom2": 94.5, "film_principal_strains": [0.0221, -0.0652], "angle_as_laid_between_film_shortest_in_plane_bond_and_face_shortest_repeat_degrees": 7.9, "k_mesh": [4, 2, 1], "electron_barrier_with_HSE06_edges_eV": 0.43, "ceramic_HSE06_gap_on_its_mesh_eV": 4.5, "barrier_range_over_the_middle_atoms_eV": 0.55, "barrier_definition": "The bulk's HSE06 conduction edge, lined up on the electrostatic potential at the slab's middle atoms, less the slab's r²SCAN+rVV10 Fermi level. The range is the span of those atoms' line-ups. That span is between single sites of a thin, relaxed slab, and isn't the mean's error. In 173 test designs the innermost atoms alone moved the mean by at most about 0.25 eV.", "bulk_HSE06_and_r2SCAN_edges_seconds_on_16_CPUs": 278, "crystals": ["YVO₄ is indexed in I41/amd, with a = 7.105 Å, c = 6.272 Å, as DFT relaxed it. It started from the Crystallography Open Database's entry 9009764, which PET-MAD relaxed first."], "structure_relaxed_by_PET_MAD": {"cell_angstrom": [[5.922, 0.0, 0.0], [-1.881, 15.961, 0.0], [0.0, 0.0, 29.099]], "elements": ["O", "O", "O", "O", "O", "O", "Y", "Y", "Y", "V", "V", "V", "O", "O", "O", "O", "O", "O", "O", "O", "O", "O", "O", "O", "Y", "Y", "Y", "V", "V", "V", "O", "O", "O", "O", "O", "O", "O", "O", "O", "O", "O", "O", "Y", "Y", "Y", "V", "V", "V", "O", "O", "O", "O", "O", "O", "O", "O", "O", "O", "O", "O", "Y", "Y", "Y", "V", "V", "V", "O", "O", "O", "O", "O", "O", "W", "W", "W", "W", "W", "W", "W", "W", "W", "W", "W", "W", "W", "W", "W", "W", "W", "W", "W", "W", "W", "W", "W", "W", "W", "W", "W", "W", "W", "W", "W", "W", "W", "W", "W", "W", "W", "W", "W", "W", "W", "W", "W", "W", "W", "W", "W", "W", "W", "W", "W", "W", "W", "W", "W", "W"], "positions_angstrom": [[2.979, 1.452, 5.5], [0.378, 6.772, 5.5], [3.699, 12.093, 5.5], [0.339, 3.871, 5.501], [3.66, 9.192, 5.501], [1.059, 14.512, 5.501], [4.62, 2.661, 6.578], [2.019, 7.982, 6.578], [-0.582, 13.302, 6.578], [2.958, 0.002, 6.372], [0.357, 5.322, 6.372], [3.678, 10.643, 6.372], [4.383, 0.364, 7.326], [1.782, 5.684, 7.326], [-0.82, 11.004, 7.326], [4.853, 4.96, 7.323], [2.252, 10.28, 7.323], [-0.35, 15.601, 7.323], [0.273, 2.24, 8.087], [3.594, 7.56, 8.087], [0.993, 12.881, 8.087], [3.044, 3.082, 8.085], [0.442, 8.402, 8.085], [3.763, 13.722, 8.085], [5.92, 0.0, 8.95], [3.319, 5.32, 8.95], [0.718, 10.641, 8.95], [1.659, 2.66, 9.0], [4.98, 7.98, 9.0], [2.379, 13.301, 9.0], [1.87, 1.245, 9.915], [-0.731, 6.565, 9.915], [2.59, 11.886, 9.915], [1.451, 4.076, 9.915], [4.772, 9.396, 9.915], [2.171, 14.716, 9.915], [4.444, 4.074, 10.626], [1.793, 9.394, 10.571], [-0.732, 14.723, 10.515], [4.839, 1.226, 10.636], [2.237, 6.548, 10.612], [-0.324, 11.857, 10.597], [2.966, 0.007, 11.526], [0.369, 5.314, 11.544], [3.648, 10.656, 11.502], [4.627, 2.652, 11.537], [2.013, 7.987, 11.484], [-0.579, 13.306, 11.431], [0.039, 3.077, 12.521], [3.409, 8.497, 12.355], [0.718, 13.804, 12.446], [3.24, 2.208, 12.442], [0.624, 7.52, 12.383], [3.894, 12.877, 12.217], [1.91, 4.814, 13.302], [-0.764, 10.353, 13.357], [2.718, 15.557, 13.322], [1.454, 0.408, 13.293], [4.694, 5.757, 13.273], [2.011, 11.174, 13.209], [1.679, 2.617, 13.943], [4.959, 8.046, 13.852], [2.401, 13.304, 13.781], [6.066, -0.257, 14.239], [3.295, 5.393, 14.213], [0.67, 10.707, 14.265], [3.484, 3.714, 15.138], [1.045, 9.026, 14.67], [4.402, 13.95, 14.617], [-0.003, 1.265, 15.359], [2.9, 7.109, 14.61], [1.007, 12.412, 15.358], [2.945, 2.571, 16.85], [1.536, 0.335, 16.792], [2.812, 7.084, 16.557], [1.28, 4.879, 16.946], [-0.014, 2.638, 16.9], [4.447, 0.299, 16.761], [2.635, 11.661, 16.798], [1.202, 9.334, 16.624], [-0.201, 7.107, 16.965], [4.309, 4.839, 16.762], [1.12, 14.031, 16.843], [-0.314, 11.637, 16.792], [4.161, 9.428, 16.926], [4.11, 13.966, 16.589], [4.375, 2.589, 19.097], [2.95, 0.307, 19.096], [4.24, 7.133, 19.092], [2.852, 4.878, 19.08], [1.417, 2.575, 19.101], [-0.018, 0.282, 19.042], [4.117, 11.739, 19.088], [2.701, 9.42, 19.079], [1.311, 7.173, 19.092], [-0.119, 4.872, 19.129], [2.594, 13.996, 19.047], [1.166, 11.695, 19.054], [-0.245, 9.441, 19.086], [-0.377, 13.994, 19.046], [2.886, 2.592, 21.364], [1.463, 0.312, 21.364], [2.771, 7.152, 21.364], [1.348, 4.872, 21.364], [-0.075, 2.592, 21.364], [4.424, 0.312, 21.364], [2.657, 11.713, 21.364], [1.234, 9.432, 21.364], [-0.19, 7.152, 21.364], [4.309, 4.872, 21.364], [1.119, 13.993, 21.364], [-0.304, 11.713, 21.364], [4.195, 9.432, 21.364], [4.08, 13.993, 21.364], [4.366, 2.592, 23.599], [2.943, 0.312, 23.599], [4.252, 7.152, 23.599], [2.829, 4.872, 23.599], [1.405, 2.592, 23.599], [-0.018, 0.312, 23.599], [4.138, 11.713, 23.599], [2.714, 9.432, 23.599], [1.291, 7.152, 23.599], [-0.132, 4.872, 23.599], [2.6, 13.993, 23.599], [1.176, 11.713, 23.599], [-0.247, 9.432, 23.599], [-0.361, 13.993, 23.599]]}, "structure_relaxed_by_DFT": {"cell_angstrom": [[5.922, 0.0, 0.0], [-1.881, 15.961, 0.0], [0.0, 0.0, 29.099]], "elements": ["O", "O", "O", "O", "O", "O", "Y", "Y", "Y", "V", "V", "V", "O", "O", "O", "O", "O", "O", "O", "O", "O", "O", "O", "O", "Y", "Y", "Y", "V", "V", "V", "O", "O", "O", "O", "O", "O", "O", "O", "O", "O", "O", "O", "Y", "Y", "Y", "V", "V", "V", "O", "O", "O", "O", "O", "O", "O", "O", "O", "O", "O", "O", "Y", "Y", "Y", "V", "V", "V", "O", "O", "O", "O", "O", "O", "W", "W", "W", "W", "W", "W", "W", "W", "W", "W", "W", "W", "W", "W", "W", "W", "W", "W", "W", "W", "W", "W", "W", "W", "W", "W", "W", "W", "W", "W", "W", "W", "W", "W", "W", "W", "W", "W", "W", "W", "W", "W", "W", "W", "W", "W", "W", "W", "W", "W", "W", "W", "W", "W", "W", "W"], "positions_angstrom": [[2.979, 1.452, 5.5], [0.378, 6.772, 5.5], [3.699, 12.093, 5.5], [0.339, 3.871, 5.501], [3.66, 9.192, 5.501], [1.059, 14.512, 5.501], [4.62, 2.661, 6.578], [2.019, 7.982, 6.578], [-0.582, 13.302, 6.578], [2.958, 0.002, 6.372], [0.357, 5.322, 6.372], [3.678, 10.643, 6.372], [4.383, 0.364, 7.326], [1.782, 5.684, 7.326], [-0.82, 11.004, 7.326], [4.853, 4.96, 7.323], [2.252, 10.28, 7.323], [-0.35, 15.601, 7.323], [0.273, 2.24, 8.087], [3.594, 7.56, 8.087], [0.993, 12.881, 8.087], [3.044, 3.082, 8.085], [0.442, 8.402, 8.085], [3.763, 13.722, 8.085], [5.92, 0.0, 8.95], [3.319, 5.32, 8.95], [0.718, 10.641, 8.95], [1.659, 2.66, 9.0], [4.98, 7.98, 9.0], [2.379, 13.301, 9.0], [1.87, 1.245, 9.915], [-0.731, 6.565, 9.915], [2.59, 11.886, 9.915], [1.451, 4.076, 9.915], [4.772, 9.396, 9.915], [2.171, 14.716, 9.915], [4.434, 4.074, 10.574], [1.787, 9.382, 10.526], [-0.719, 14.722, 10.47], [4.838, 1.226, 10.59], [2.25, 6.542, 10.576], [-0.313, 11.856, 10.558], [2.974, 0.008, 11.555], [0.356, 5.307, 11.567], [3.655, 10.661, 11.518], [4.614, 2.652, 11.489], [2.02, 7.981, 11.447], [-0.568, 13.309, 11.392], [0.022, 3.069, 12.472], [3.414, 8.491, 12.306], [0.716, 13.792, 12.426], [3.227, 2.221, 12.389], [0.635, 7.514, 12.346], [3.9, 12.901, 12.165], [1.856, 4.807, 13.284], [-0.762, 10.354, 13.291], [2.718, 15.561, 13.259], [1.445, 0.417, 13.242], [4.67, 5.764, 13.203], [2.047, 11.184, 13.152], [1.661, 2.617, 13.915], [4.966, 8.031, 13.817], [2.423, 13.305, 13.758], [6.069, -0.282, 14.191], [3.263, 5.41, 14.152], [0.69, 10.7, 14.186], [3.526, 3.714, 15.018], [1.036, 9.03, 14.582], [4.423, 13.96, 14.544], [-0.004, 1.285, 15.294], [2.894, 7.136, 14.515], [1.045, 12.418, 15.329], [2.926, 2.606, 16.775], [1.537, 0.348, 16.724], [2.789, 7.083, 16.465], [1.258, 4.902, 16.845], [-0.057, 2.657, 16.833], [4.436, 0.317, 16.684], [2.636, 11.688, 16.726], [1.199, 9.338, 16.554], [-0.226, 7.128, 16.886], [4.294, 4.862, 16.661], [1.097, 14.052, 16.776], [-0.332, 11.657, 16.733], [4.151, 9.444, 16.853], [4.102, 13.977, 16.553], [4.357, 2.61, 18.996], [2.938, 0.327, 18.992], [4.226, 7.15, 18.993], [2.823, 4.902, 18.964], [1.399, 2.593, 18.992], [-0.033, 0.305, 18.942], [4.106, 11.756, 18.985], [2.687, 9.441, 18.974], [1.29, 7.193, 18.989], [-0.14, 4.885, 19.022], [2.581, 14.013, 18.949], [1.152, 11.713, 18.948], [-0.265, 9.46, 18.986], [-0.383, 14.014, 18.956], [2.871, 2.614, 21.261], [1.448, 0.333, 21.261], [2.756, 7.174, 21.261], [1.333, 4.894, 21.261], [-0.09, 2.614, 21.261], [4.409, 0.333, 21.261], [2.642, 11.734, 21.261], [1.219, 9.454, 21.261], [-0.205, 7.174, 21.261], [4.294, 4.894, 21.261], [1.104, 14.014, 21.261], [-0.319, 11.734, 21.261], [4.18, 9.454, 21.261], [4.065, 14.014, 21.261], [4.352, 2.614, 23.496], [2.928, 0.333, 23.496], [4.237, 7.174, 23.496], [2.814, 4.894, 23.496], [1.39, 2.614, 23.496], [-0.033, 0.333, 23.496], [4.123, 11.734, 23.496], [2.699, 9.454, 23.496], [1.276, 7.174, 23.496], [-0.147, 4.894, 23.496], [2.585, 14.014, 23.496], [1.162, 11.734, 23.496], [-0.262, 9.454, 23.496], [-0.376, 14.014, 23.496]]}, "notes_on_the_results": {"warnings": ["The ceramic's top, from which the height is taken, is at its highest O, and 0.34 Å above the bare face's. Of the atoms in its outer 1 Å, 2 of 6 O have risen by 0.31 to 0.34 Å and 3 of 6 O have sunk by 0.39 to 0.47 Å. The rest have kept their heights within 0.1 Å."]}, "run_times": ["search of a film's placings with PET-MAD (128 atoms): 109 s on 16 vCPUs (Intel Xeon).", "r²SCAN+rVV10 relaxation of a slab, 5 runs (56 to 128 atoms): 42 to 813 s each on 16 vCPUs (AMD EPYC, Intel Xeon).", "r²SCAN+rVV10 levels of a slab (128 atoms): 135 s on 16 vCPUs (Intel Xeon)."]}